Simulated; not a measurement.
{"formula": "CaGeO3", "space_group": "R-3", "property": "spin–orbit splittings at the band edges", "method": {"name": "r²SCAN with spin–orbit coupling", "program": "dft", "known_error": "In our tests on 11 semiconductors with no atom heavier than tellurium, r²SCAN's split-off energies were typically 5% under the measured ones (in Carrier and Wei, arXiv:cond-mat/0403409), while its gaps are usually too narrow, and its spin splittings have had only one test against measurement (Sakano et al., arXiv:1205.3005)."}, "notes": ["The bands, and so the gap, were made self-consistent with spin–orbit coupling, with no atom moved.", "The crystal has an inversion, which with time reversal keeps every level twofold, so no band's spins are split.", "Coordinates of k are in the reciprocal axes of the conventional cell.", "The remaining notes are on the crystal's structure and ground state.", "The gap in r²SCAN is typically 20 to 30% too narrow, by our tests."], "values": {"r²SCAN_gap_without_the_coupling_eV": 4.7, "r²SCAN_gap_with_the_coupling_eV": 4.7, "valence_top_at": "near k = (0.28, −0.24, 0.69)", "conduction_bottom_at": "Γ", "valence_spin_splitting_meV": 0, "valence_spin_splitting_coefficient_α_eV_Å": 0, "conduction_spin_splitting_meV": 0, "conduction_spin_splitting_coefficient_α_eV_Å": 0}, "structure": {"cell": {"a": 5.146, "c": 15.143}, "sites": [["Ca", "6c", 0, 0, 0.1352], ["Ge", "6c", 0, 0, 0.3408], ["O", "18f", 0.0098, 0.398, 0.9287]], "relaxed_in": "r²SCAN", "starting_structure": "a calculated one from the Open Quantum Materials Database"}, "ground_state": {"method": "r²SCAN", "program": "dft", "energy_above_hull_meV_per_atom": 83, "magnetic_order": "none"}, "notes_on_the_results": {"notes": ["Without the coupling, neither edge is a threefold level that lies clear of the other bands, so no split-off energy is given.", "The remaining notes are on the crystal's structure and ground state.", "The crystal lies 83 meV per atom above another structure of this formula, one from the Materials Project in space group I4_1/a."]}, "run_times": {"this_property": ["r²SCAN+SOC single point with band energies (10 atoms, 98 k-points, with a search for the band edges over many further k-points): 9 s on 16 vCPUs (AMD EPYC)."]}}